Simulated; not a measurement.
{"formula": "Y2Mg3Ag2", "space_group": "C2/m", "property": "orbital make-up of the electronic states", "method": {"name": "r²SCAN, with Löwdin's projections of the states", "program": "our DFT code", "known_error": "In our tests on 61 crystals, our DFT code and VASP agreed within 0.05 eV on a centre and 1 point on a share nine times in ten, but another choice of orbitals often changes a share by 10 to 60% of itself, and typically moves a centre by 0.1 eV, or by 0.3 for an early metal's d and 0.7 for a metal's p."}, "notes": ["Our DFT code projects the states on free atoms' orbitals, made orthogonal by Löwdin's method, and our own script averages over energy, so counts and shares are approximate.", "A shell's centre is the mean energy of the middle 80% of its filled states, over all its element's atoms, and its marks are the means around their 10% and 90% points. Its count includes its share of the bonds, so a formally empty shell has one too.", "Energies are from the Fermi level, and states are counted down to −12 eV, or −17 for Y 4d. A shell may have gaps between its marks, so its centre is a mean and needn't be a level. Weight in a distant band can pull a mark far out, and the centre too.", "Densities of states are of both spins, and are converged to about 5%, except beside narrow peaks and in dips. Those at the Fermi level are averaged over about 0.1 eV, so beside a steep edge they take in its tail.", "The rest of the states lies in shells that aren't named, such as most elements' outer s, or in no orbital, as between the atoms. Most metals' empty p shells aren't projected on, so their neighbours' counts and shares take in part of that weight.", "The d shell of Y is wide enough to take in part of the neighbours' states, so its weight in the filled states and at the Fermi level can be too high."], "structure": {"cell": {"a": 10.185, "b": 4.632, "c": 7.475, "beta": 112.27}, "sites": [["Y", "4i", 0.363, 0, 0.2176], ["Mg", "2a", 0, 0, 0], ["Mg", "4i", 0.1298, 0, 0.4383], ["Ag", "4i", 0.3461, 0, 0.7982]], "relaxed_in": "r²SCAN", "starting_structure": "a calculated one from the Alexandria database"}, "values": {"filled_shells": {"Y 4d": {"electrons_per_atom": 2.4, "centre_eV": -1.53, "lower_mark_eV": -4.7, "upper_mark_eV": -0.2}, "Ag 4d": {"electrons_per_atom": 9.8, "centre_eV": -5.43, "lower_mark_eV": -5.7, "upper_mark_eV": -5.1}}, "states_at_the_fermi_level_per_eV_per_atom": 0.63, "mean_states_per_eV_per_atom_in_ranges_from_the_fermi_level": {"−1.5 to 0 eV": 0.52, "−0.3 to 0 eV": 0.59, "0 to 0.3 eV": 0.62, "0 to 1.5 eV": 0.69}, "shares_at_the_fermi_level_percent": {"Y 4d": 61, "Ag 4d": 2, "the rest": 37}, "states_at_the_fermi_level_per_eV_per_atom_of_its_element": {"Y 4d": 1.36, "Ag 4d": 0.05}}, "ground_state": {"method": "r²SCAN", "program": "our DFT code", "energy_above_hull_meV_per_atom": 11, "magnetic_order": "none"}, "notes_on_the_results": {"notes": ["Within 1.5 eV of the Fermi level the density of states, per eV and atom and averaged over about 0.1 eV, is highest (0.96) at +1.10 eV. Within 1.5 eV of the Fermi level it is lowest (0.39) at −1.20 eV."]}, "run_times": {"this_property": ["Our DFT code, r²SCAN single point with density of states (7 atoms, 405 k-points, 2,560-point k-mesh for the density of states): 30 s on 16 vCPUs (AMD EPYC)."]}}